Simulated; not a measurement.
{"formula": "Sr5P8", "space_group": "C2/m", "property": "spin–orbit splittings at the band edges", "method": {"name": "r²SCAN with spin–orbit coupling", "program": "dft", "known_error": "In our tests on 11 semiconductors with no atom heavier than tellurium, r²SCAN's split-off energies were typically 5% under the measured ones (in Carrier and Wei, arXiv:cond-mat/0403409), while its gaps are usually too narrow, and its spin splittings have had only one test against measurement (Sakano et al., arXiv:1205.3005)."}, "notes": ["The bands, and so the gap, were made self-consistent with spin–orbit coupling, with no atom moved.", "The crystal has an inversion, which with time reversal keeps every level twofold, so no band's spins are split.", "Coordinates of k are in the reciprocal axes of the conventional cell.", "The remaining notes are on the crystal's structure and ground state.", "The gap in r²SCAN+rVV10 is typically 20 to 30% too narrow, by our tests."], "values": {"r²SCAN_gap_without_the_coupling_eV": 1.44, "r²SCAN_gap_with_the_coupling_eV": 1.44, "valence_top_at": "near k = (0.65, 0.01, −0.39)", "conduction_bottom_at": "near k = (0.3, 1, −0.4)", "valence_spin_splitting_meV": 0, "valence_spin_splitting_coefficient_α_eV_Å": 0, "conduction_spin_splitting_meV": 0, "conduction_spin_splitting_coefficient_α_eV_Å": 0}, "structure": {"cell": {"a": 7.219, "b": 12.406, "c": 7.826, "beta": 108.19}, "sites": [["Sr", "2a", 0, 0, 0], ["Sr", "4g", 0, 0.3234, 0], ["Sr", "4h", 0, 0.1651, 0.5], ["P", "4i", 0.2891, 0, 0.7391], ["P", "4i", 0.4481, 0, 0.3393], ["P", "8j", 0.2245, 0.3527, 0.7352]], "relaxed_in": "r²SCAN+rVV10", "starting_structure": "a calculated one, made by putting other elements into a structure from the Materials Project or the Crystallography Open Database and relaxing it with the learned potential PET-OMat"}, "ground_state": {"method": "r²SCAN+rVV10", "program": "dft", "energy_above_hull_meV_per_atom": 5, "magnetic_order": "none"}, "notes_on_the_results": {"notes": ["Without the coupling, neither edge is a threefold level that lies clear of the other bands, so no split-off energy is given."]}, "run_times": {"this_property": ["r²SCAN single point, 2 runs (13 atoms): 5 s (30 k-points) and 23 s (120 k-points) on 4 vCPUs (AMD EPYC).", "r²SCAN single point with band energies, 2 runs (13 atoms, 30 k-points): 6 s (bands at 46 k-points) and 10 s (bands at 78 k-points) on 16 vCPUs (AMD EPYC).", "r²SCAN single point with band energies, 2 runs (13 atoms, 30 k-points): 13 s (bands at 10 k-points) and 14 s (bands at 30 k-points) on 4 vCPUs (AMD EPYC).", "r²SCAN+SOC single point with band energies (13 atoms, 30 k-points, with a search for the band edges over many further k-points): 22 s on 16 vCPUs (AMD EPYC).", "Together these used 14 vCPU-minutes."]}}